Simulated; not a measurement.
{"formula": "KF4", "space_group": "P4/mbm", "property": "relaxed structure and formation energy", "method": {"name": "r²SCAN", "program": "dft", "known_error": "On oxides and halides in our tests, it missed measured formation enthalpies by 0.07 eV per atom and volumes by 1% on average. Its competing phases and elements may have used any of our builds. Put on one zero, their energies agreed within 0.13 meV per atom in nine of ten, but about one magnetic run in fifty ended in another state."}, "notes": ["A learned potential took the relaxation's first steps, and DFT finished it. No distortion of lower symmetry was looked for, except any that an order of spins or orbitals brings, so the crystal may be unstable against one.", "The hull is built from a list of measured and predicted phases of these elements, in the same method. Most of those were relaxed by a learned potential and then loosely by DFT, which in a few left the potential's cell as it was.", "A label such as F1 counts that element's sites, in the structure's order.", "The formation energy is relative to bcc K and F₂ molecules.", "Our list of phases has no other structure of this formula, so none was compared.", "DFT overbinds the F₃⁻ ion. In our test of the free ion, F⁻ and F₂ bind by 1.03 eV in CCSD(T), but by 1.76 in r²SCAN and 1.24 in HSE06. So a crystal that holds it can seem more stable than it is, by about that difference for each ion. In our tests on three salts of Br₃⁻ and I₃⁻, which are measured from the solid halogens, r²SCAN and HSE06 differed by under 0.1 eV, against 0.6 to 0.7 for those of F₃⁻.", "The gap of a halide in r²SCAN is typically 25 to 35% too narrow, by our tests."], "values": {"formation_energy_eV_per_atom": -1.191, "energy_above_hull_meV_per_atom": 75, "cohesive_energy_eV_per_atom": 2.06, "band_gap_eV": 2.21, "gap_is_direct": true, "least_direct_gap_eV": 2.21, "density_g_per_cm3": 2.33, "volume_Å3_per_atom": 16.42, "magnetic_order": "none", "dimensions_of_bonding": 3, "is_polar": false, "nearest_neighbours_Å": {"F–F": 1.4, "K–F": 2.73}, "neighbours": {"K": "6 F (4 at 2.73 and 2 at 2.86 Å) [distorted KF₆ trigonal prism; 8 more F at 3.31 to 3.36 Å]", "F1": "1 F at 1.40 Å", "F2": "2 F at 1.71 Å (178° apart) and 2 K at 2.86 Å", "F3": "1 F at 1.71 Å and 2 K at 2.73 Å"}, "shortest_distances_of_other_pairs_Å": {"K–K": 3.83}, "lowest_mixture_of_other_formulas": [{"formula": "KF3", "space_group": "Pnma", "share_of_atoms": 0.8, "formation_energy_eV_per_atom": -1.571, "structure_is_by_analogy": true}, {"formula": "F2", "space_group": "C2/c", "share_of_atoms": 0.2, "formation_energy_eV_per_atom": -0.048, "structure_is_from": "the Materials Project"}], "energy_above_that_mixture_meV_per_atom": 75}, "structure": {"cell": {"a": 9.257, "c": 3.833}, "sites": [["K", "4g", 0.2254, 0.7254, 0], ["F", "4e", 0, 0, 0.1828], ["F", "4h", 0.3877, 0.8877, 0.5], ["F", "8j", 0.0157, 0.7452, 0.5]], "relaxed_in": "r²SCAN", "before_relaxation": {"source": "a calculated one from the Alexandria database", "space_group": "P4/mbm", "cell": {"a": 9.374, "c": 3.945}, "sites": [["K", "4g", 0.2187, 0.7187, 0], ["F", "4e", 0, 0, 0.1822], ["F", "4h", 0.3856, 0.8856, 0.5], ["F", "8j", 0.0154, 0.7454, 0.5]]}}, "notes_on_the_results": {"notes": ["No moments survive from a start with parallel spins.", "The band gap is direct, at Z."]}, "run_times": {"relaxation_and_ground_state": ["The learned potential PET-MAD, first guess at the structure, which DFT may not use (20 atoms): 16 s on 4 vCPUs (AMD EPYC).", "r²SCAN single point (20 atoms, 32 k-points, spin-polarised): 23 s on 4 vCPUs (Intel Xeon).", "r²SCAN relaxation (20 atoms, 32 k-points, 8 steps): 25 s on 4 vCPUs (Intel Xeon).", "r²SCAN relaxation (20 atoms, 108 k-points, 2 steps): 10 s on 16 vCPUs (Intel Xeon).", "r²SCAN single point with band energies (20 atoms, 32 k-points, bands at 33 k-points): 11 s on 16 vCPUs (Intel Xeon).", "r²SCAN single point with band energies (20 atoms, 32 k-points, bands at 3 k-points): 14 s on 4 vCPUs (Intel Xeon).", "Together these used 11 vCPU-minutes."]}}